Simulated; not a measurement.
{"formula": "NpFe4P12", "space_group": "Im-3", "property": "electric field gradients and quadrupole couplings", "method": {"name": "r²SCAN", "program": "dft", "known_error": "In our tests on 74 crystals, none a known magnet or with a U, 83 quadrupole couplings lay typically 10% from the measured ones, but small ones can be far off, and in four salts with nearly degenerate d orbitals Fe's Mössbauer splittings were mostly 1.6 to 3 times too large."}, "notes": ["The gradients are for atoms at rest. Vzz is the tensor's principal value of largest size.", "Spin–orbit coupling is left out, which can move the gradients at and beside Np. In our tests it moved some heavy elements' by next to nothing, and Bi's in Bi₂Se₃ by over half.", "The gradients are those of the magnetic state, whose order, uneven filling of the orbitals or slight distortion can give a site a gradient or an asymmetry that the structure's symmetry forbids. Where it makes a site's atoms differ, the largest is given.", "The remaining notes are on the crystal's structure and ground state.", "A partly filled 5f shell has several states in r²SCAN, and a calculation can end in one that is up to 0.1 eV per atom above the lowest, with another gap and another ranking of the magnetic orders.", "The ground state's moments on neptunium are the spins alone, without the orbital moments that spin–orbit coupling brings. The real moments on neptunium, and their order, may be quite different, or they may vanish.", "r²SCAN can choose the wrong magnetic order, or give one to a crystal that really has none."], "caution": "The crystal's structure or ground state is in some doubt; see the notes after the results.", "structure": {"cell": {"a": 7.743}, "sites": [["Np", "2a", 0, 0, 0], ["Fe", "8c", 0.25, 0.25, 0.25], ["P", "24g", 0, 0.151, 0.35]], "relaxed_in": "r²SCAN", "starting_structure": "a calculated one from the Materials Project"}, "values": {"sites": {"Np": {"Vzz_1e21_V_per_m2": 0.0}, "Fe": {"Vzz_1e21_V_per_m2": 2.17, "asymmetry": 0.0, "Vzz_axis": "along ⟨111⟩"}, "P": {"Vzz_1e21_V_per_m2": -6.06, "asymmetry": 0.47}}}, "ground_state": {"method": "r²SCAN", "program": "dft", "energy_above_hull_meV_per_atom": 0, "magnetic_order": "ferromagnetic"}, "notes_on_the_results": {"notes": ["Among the atoms of Fe, Vzz lies along 4 different directions.", "By Löwdin's projections, Fe's d orbitals hold 7.11 electrons, and dxy + dx²−y² − (dxz + dyz)/2 − dz² is 0.00, with z along the axis of Vzz. These counts move charge from anions to cations, so they compare only between sites with like neighbours, and to about 0.03 electron. A positive imbalance makes Vzz more positive, but uneven p orbitals, which aren't counted, often outweigh it.", "The remaining notes are on the crystal's structure and ground state.", "In r²SCAN, a gap as narrow as this crystal's is often half the real one, or less."]}, "run_times": {"this_property": ["r²SCAN single point with electric field gradients (17 atoms, 6×6×6 k-mesh, spin-polarised): 56 s on 4 vCPUs (Intel Xeon).", "r²SCAN single point (17 atoms, 6×6×6 k-mesh, spin-polarised): 70 s on 4 vCPUs (Intel Xeon).", "Together these used 8.4 vCPU-minutes."]}}